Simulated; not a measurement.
{"formula": "CsAu5Ga9", "space_group": "P6_3/mmc", "property": "Bader charges", "method": {"name": "r²SCAN, with Bader's analysis of the density", "program": "our DFT code", "known_error": "In our tests on over 100 crystals, our DFT code's and VASP's mean charges of an element differed by 0.01 e in the median, and by about 0.3 e at most, in perchlorates, where our DFT code's match a calculation with all the electrons."}, "notes": ["Sites are numbered by element in the order of the structure's list, and are given only where an element's atoms differ by 0.05 e or more.", "A Bader charge is not an oxidation state: in a salt it's usually smaller, and in an alloy it also counts how the atoms share the space.", "Our own script averages the atoms' charges, and gives any maximum of the density on a bond between two like atoms of a non-metal or metalloid to those atoms.", "Electrons between the atoms, as in an electride, count as an atom's unless the density has a maximum there.", "The values leave out spin–orbit coupling."], "structure": {"cell": {"a": 7.669, "c": 12.269}, "sites": [["Cs", "2a", 0, 0, 0], ["Au", "4f", "1/3", "2/3", 0.0865], ["Au", "6h", 0.8092, 0.6184, 0.25], ["Ga", "6h", 0.1937, 0.3874, 0.25], ["Ga", "12k", 0.4613, 0.9226, 0.5959]], "relaxed_in": "r²SCAN", "starting_structure": "a calculated one from the Materials Project"}, "values": {"mean_charges_e": {"Cs": 0.76, "Au": -0.97, "Ga": 0.46}, "charges_of_unlike_sites_e": {"Ga1": 0.56, "Ga2": 0.4}, "mean_basin_volumes_Å3": {"Cs": 35.5, "Au": 25.5, "Ga": 16.6}}, "ground_state": {"method": "r²SCAN", "program": "our DFT code", "energy_above_hull_meV_per_atom": 0, "magnetic_order": "none"}, "run_times": {"this_property": ["Our DFT code, r²SCAN single point with Bader charges (30 atoms, 196 k-points): 22 s on 16 vCPUs (AMD EPYC)."]}}